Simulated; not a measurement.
{"formula": "VBe12", "space_group": "I4/mmm", "property": "electric field gradients and quadrupole couplings", "method": {"name": "r²SCAN", "program": "dft", "known_error": "In our tests on 74 crystals, none a known magnet or with a U, 83 quadrupole couplings lay typically 10% from the measured ones, but small ones can be far off, and in four salts with nearly degenerate d orbitals Fe's Mössbauer splittings were mostly 1.6 to 3 times too large."}, "notes": ["The gradients are for atoms at rest. Vzz is the tensor's principal value of largest size. A coupling is the size of eQVzz/h, for the isotope's tabulated quadrupole moment Q (Stone, IAEA, INDC(NDS)-0833, 2021). A site's number counts its element's sites in the structure's order.", "The gradients are those of the magnetic state, whose order, uneven filling of the orbitals or slight distortion can give a site a gradient or an asymmetry that the structure's symmetry forbids. Where it makes a site's atoms differ, the largest is given. An NQR line leaves out the hyperfine field of that order, which would split it.", "The remaining notes are on the crystal's structure and ground state.", "r²SCAN can give a metal moments that are too large, or that the real one lacks, and can choose the wrong order."], "values": {"sites": {"V": {"Vzz_1e21_V_per_m2": -3.8, "asymmetry": 0.0, "Vzz_axis": "along c", "isotope": "51V", "quadrupole_coupling_size_MHz": 4.78, "highest_NQR_line_MHz": 1.02}, "Be1": {"Vzz_1e21_V_per_m2": -0.14, "asymmetry": 0.76, "isotope": "9Be", "quadrupole_coupling_size_MHz": 0.177, "highest_NQR_line_MHz": 0.096}, "Be2": {"Vzz_1e21_V_per_m2": 0.22, "asymmetry": 0.19, "isotope": "9Be", "quadrupole_coupling_size_MHz": 0.284, "highest_NQR_line_MHz": 0.143}, "Be3": {"Vzz_1e21_V_per_m2": 0.22, "asymmetry": 0.16, "isotope": "9Be", "quadrupole_coupling_size_MHz": 0.28, "highest_NQR_line_MHz": 0.141}}}, "structure": {"cell": {"a": 7.213, "c": 4.139}, "sites": [["V", "2a", 0, 0, 0], ["Be", "8f", 0.25, 0.25, 0.25], ["Be", "8i", 0.3488, 0, 0], ["Be", "8j", 0.2884, 0.5, 0]], "relaxed_in": "r²SCAN", "starting_structure": "a calculated one from the Materials Project"}, "ground_state": {"method": "r²SCAN", "program": "dft", "energy_above_hull_meV_per_atom": 0, "magnetic_order": "antiferromagnetic"}, "notes_on_the_results": {"notes": ["By Löwdin's projections, V's d orbitals hold 3.82 electrons, and dxy + dx²−y² − (dxz + dyz)/2 − dz² is −0.21, with z along the axis of Vzz. These counts move charge from anions to cations, so they compare only between sites with like neighbours, and to about 0.03 electron. A positive imbalance makes Vzz more positive, but uneven p orbitals, which aren't counted, often outweigh it.", "At Be1, Be2 and Be3, a coarser mesh of k-points may change the gradient by up to a quarter, or by 0.04 × 10²¹ V/m² where it is small."]}, "run_times": {"this_property": ["r²SCAN single point with electric field gradients, 2 runs (26 atoms, spin-polarised): 7 s (224 k-points) and 12 s (448 k-points) on 16 vCPUs (AMD EPYC).", "r²SCAN single point (26 atoms, 400 k-points, spin-polarised): 12 s on 16 vCPUs (AMD EPYC).", "Together these used 8.3 vCPU-minutes."]}}